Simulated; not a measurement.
{"formula": "K2TlNpCl6", "space_group": "P2_1/c", "property": "effective masses", "method": {"name": "r²SCAN+rVV10 without spin–orbit coupling or phonons, as the bare bands' conductivity masses, averaged over each edge's carriers at 300 K", "program": "The DFT code and BoltzTraP2 26.3.1"}, "notes": ["A carrier's mass is the harmonic mean over directions.", "The distance to the next band is the least at one k-point, among the states within 0.1 eV of the edge.", "A density-of-states mass is that of one band with both spins which would hold as many carriers.", "Spin–orbit coupling splits a degenerate valence top, and can make the holes' density-of-states mass lighter.", "The moments are held in their order, which a real crystal may have lost at 300 K. Another order, even of nearly the same energy, can halve or double a heavy mass.", "Values are capped at 50 mₑ. A heavier mass is only rough, and the interpolation's noise can make it far too light.", "In reality an actinide's 5f bands are much changed by spin–orbit coupling and by correlation, which are left out, so the figures for any edge that is made of them are only a rough guide.", "Coordinates of k are in the reciprocal axes of the conventional cell.", "The remaining notes are on the crystal's structure and ground state.", "A partly filled 5f shell has several states in r²SCAN, and a calculation can end in one that is up to 0.1 eV per atom above the lowest, with another gap and another ranking of the magnetic orders.", "The ground state's moments on neptunium are the spins alone, without the orbital moments that spin–orbit coupling brings. The real moments on neptunium, and their order, may be quite different, or they may vanish.", "r²SCAN puts the filled 5f levels of neptunium too high and the empty ones too low, so the real gap may be much wider than r²SCAN's, as it was by 1.5 to 2 eV in our tests of three dioxides.", "With spin–orbit coupling a gap in r²SCAN+rVV10 is usually too narrow, so it needn't be nearer the real one than the gap without.", "r²SCAN+rVV10 can choose the wrong magnetic order, or give one to a crystal that really has none."], "caution": "Some of these results are doubtful; see the notes after them.", "structure": {"cell": {"a": 7.325, "b": 8.153, "c": 12.361, "beta": 121.83}, "sites": [["K", "4e", 0.2028, 0.0893, 0.7417], ["Tl", "2a", 0, 0, 0], ["Np", "2d", 0.5, 0, 0.5], ["Cl", "4e", 0.1359, 0.1695, 0.4394], ["Cl", "4e", 0.2625, 0.7158, 0.4159], ["Cl", "4e", 0.4202, 0.0761, 0.2631]], "relaxed_in": "r²SCAN+rVV10", "starting_structure": "a calculated one from the Alexandria database"}, "values": {"electron_mass_mₑ": "over 50", "electron_masses_by_direction_mₑ": {"along b": "over 50", "at 2° from a": "over 50", "at 2° from the normal to the ab plane": "over 50"}, "electron_density_of_states_mass_mₑ": 14, "effective_density_of_conduction_states_at_300_K_per_cm3": 1.3e+21, "conduction_bottom_at": "zone-boundary point k = (0.5, 0.5, −0.5)", "distance_to_the_next_conduction_band_of_its_spin_eV": 0.0, "distance_to_the_conduction_bottom_of_the_other_spin_eV": 0.72, "hole_mass_mₑ": 25, "hole_masses_by_direction_mₑ": {"along a": 14, "along b": 22, "normal to the ab plane": "over 50"}, "hole_density_of_states_mass_mₑ": 9.5, "effective_density_of_valence_states_at_300_K_per_cm3": 7.4e+20, "valence_top_at": "zone-boundary point k = (0, 0.5, 0.5)", "distance_to_the_next_valence_band_of_its_spin_eV": 0.0, "distance_to_the_valence_top_of_the_other_spin_eV": 2.16}, "ground_state": {"method": "r²SCAN+rVV10", "program": "dft", "energy_above_hull_meV_per_atom": 60, "magnetic_order": "ferromagnetic", "kind_of_order_is_decided_in_this_method": false}, "notes_on_the_results": {"notes": ["Electrons, whose edge lies at the zone-boundary point k = (0.5, 0.5, −0.5): 54 mₑ along b, 63 at 2° from a and 270 at 2° from the normal to the ab plane, with a harmonic mean of 79. Their density-of-states mass, that of one band with both spins which would hold as many carriers as all their valleys do, is 14.0 mₑ. Two bands of one spin meet at the edge, to within 5 meV. The other spin's edge lies about 0.72 eV higher.", "Holes, whose edge lies at the zone-boundary point k = (0, 0.5, 0.5): 14.2 mₑ along a, 22.0 along b and 240 normal to the ab plane, with a harmonic mean of 24.9. Their density-of-states mass, that of one band with both spins which would hold as many carriers as all their valleys do, is 9.51 mₑ. Two bands of one spin meet at the edge, to within 5 meV. The other spin's edge lies about 2.16 eV lower.", "HSE06 puts the conduction bottom at zone-boundary point k = (0.5, 0, 0), so the electrons' masses may differ from these.", "The gap of these bands, 1.85 eV, is well under HSE06's, 3.67, so their edges may be other states than the real ones, or have other shapes.", "The remaining notes are on the crystal's structure and ground state.", "The magnetic order is undecided, since the lowest states are too close to rank with confidence. The spins lie 7.3 Å or more apart and hardly couple, so they would be paramagnetic at all but the lowest temperatures."], "on_the_method": {"known_error": "We have no test on magnets or on bands as narrow as its electrons' and holes', whose masses depend strongly on the functional, and whose real carriers often hop as small polarons."}}, "run_times": {"this_property": ["r²SCAN+rVV10 single point with band energies, 5 runs (20 atoms, 72 k-points, spin-polarised): from 2.9 min (bands at 33 k-points) to 16 min (bands at 320 k-points) on 16 vCPUs (Intel Xeon), summing to 41 min.", "BoltzTraP2, band interpolation and Boltzmann transport (20 atoms, 14 bands, 71 irreducible k-points): 2 s on 4 vCPUs (AMD EPYC).", "Together these used 11 vCPU-hours."]}}